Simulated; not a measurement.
{"formula": "BiMnIn2Se6", "space_group": "C2/c", "property": "Bader charges", "method": {"name": "r²SCAN+rVV10, with Bader's analysis of the density", "program": "our DFT code", "known_error": "In our tests on over 100 crystals, our DFT code's and VASP's mean charges of an element differed by 0.01 e in the median, and by about 0.3 e at most, in perchlorates, where our DFT code's match a calculation with all the electrons."}, "notes": ["Sites are numbered by element in the order of the structure's list, and are given only where an element's atoms differ by 0.05 e or more.", "A Bader charge is not an oxidation state: in a salt it's usually smaller, and in an alloy it also counts how the atoms share the space.", "Our own script averages the atoms' charges, and gives any maximum of the density on a bond between two like atoms of a non-metal or metalloid to those atoms.", "Electrons between the atoms, as in an electride, count as an atom's unless the density has a maximum there.", "The values leave out spin–orbit coupling.", "The remaining notes are on the crystal's structure and ground state.", "Without a U, r²SCAN+rVV10 can turn an insulating sulfide or selenide with moments into a metal, as r²SCAN did GaV₄S₈ in our tests, though most such metals had no gap in HSE06 either.", "r²SCAN+rVV10 can give a metal moments that are too large, or that the real one lacks, and can choose the wrong order."], "values": {"mean_charges_e": {"Bi": 1.18, "Mn": 1.21, "In": 1.13, "Se": -0.78}, "charges_of_unlike_sites_e": {"Se1": -0.82, "Se2": -0.71, "Se3": -0.8}, "mean_basin_volumes_Å3": {"Bi": 23.8, "Mn": 11.6, "In": 21.3, "Se": 32.2}}, "structure": {"cell": {"a": 12.801, "b": 12.307, "c": 7.021, "beta": 101.39}, "sites": [["Bi", "4e", 0, 0.0953, 0.25], ["Mn", "4e", 0, 0.7395, 0.25], ["In", "8f", 0.1707, 0.4119, 0.2898], ["Se", "8f", 0.1182, 0.0995, 0.6484], ["Se", "8f", 0.1251, 0.2425, 0.0738], ["Se", "8f", 0.1329, 0.3976, 0.6383]], "relaxed_in": "r²SCAN+rVV10", "starting_structure": "a calculated one from the Alexandria database"}, "ground_state": {"method": "r²SCAN+rVV10", "program": "our DFT code", "energy_above_hull_meV_per_atom": 79, "magnetic_order": "ferromagnetic"}, "run_times": {"this_property": ["Our DFT code, r²SCAN+rVV10 single point with Bader charges (20 atoms, 192 k-points, spin-polarised): 4.2 min on 16 vCPUs (Intel Xeon)."]}}